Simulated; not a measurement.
{"formula": "TiCo6P4", "space_group": "P-6m2", "property": "magnetic moments under pressure", "method": {"name": "r²SCAN, from cells of slightly less and more volume with the shape and atoms relaxed, at 0 K", "program": "dft", "known_error": "In our tests of r²SCAN on three strongly magnetic metals, the net moment's fall with pressure was within 12% of the measured one in two of them, but three times too small in YFe₂, and in 29 crystals whose d ln m/d ln V was 1 or more, another meta-GGA found no magnetic order in half, and typically differed by a factor of two in the rest."}, "notes": ["The remaining notes are on the crystal's structure and ground state.", "r²SCAN puts the magnetic metals Cr, Fe and Co too low in energy beside many of their compounds, so one that has been made can seem unstable, most of all where that element is among its competing phases.", "r²SCAN can give a metal moments that are too large, or that the real one lacks, and can choose the wrong order."], "structure": {"cell": {"a": 6.446, "c": 3.387}, "sites": [["Ti", "1a", 0, 0, 0], ["Co", "3j", 0.534, 0.466, 0], ["Co", "3k", 0.1986, 0.8014, 0.5], ["P", "1c", "1/3", "2/3", 0], ["P", "3k", 0.8154, 0.1846, 0.5]], "relaxed_in": "r²SCAN", "starting_structure": "a calculated one, made by putting other elements into a structure from the Materials Project or the Crystallography Open Database and relaxing it with the learned potential PET-OMat"}, "values": {"log_moment_slope_with_log_volume": 0.9, "hydrostatic_bulk_modulus_GPa": 230}, "ground_state": {"method": "r²SCAN", "program": "dft", "energy_above_hull_meV_per_atom": 32, "magnetic_order": "ferromagnetic"}, "notes_on_the_results": {"notes": ["With 2% less and more volume (steps of 0.02 in ln V), and the shape and atoms relaxed, in the same magnetic order, the pressure changes by +4.82 and −4.39 GPa, which is a bulk modulus of 230 GPa. Each 1% of volume changes a by 0.34% and c by 0.33%.", "The integral of the spin density's size, which is 0.46 μB per atom, changes by −1.84% when squeezed and by +1.77% when stretched, so d ln m/d ln V is 0.90. The net moment changes by −0.050 and +0.049 μB per formula unit."]}, "run_times": {"this_property": ["r²SCAN relaxation in a fixed cell, 5 runs (11 atoms, 960 k-points, spin-polarised): from 18 s (1 step) to 32 s (3 steps) on 16 vCPUs (AMD EPYC), summing to 2.1 min."]}}